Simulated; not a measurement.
{"formula": "ZrPd6Ag", "space_group": "P4/mmm", "property": "optical response and colour of a metal", "method": {"name": "r²SCAN", "program": "dft", "known_error": "In our tests on 21 metals, its reflectance near 633 nm missed the measured one by 4 percentage points in the median, but by 19 to 28 in copper, TiN and AuAl₂, and in an earlier test by 38 in VN."}, "notes": ["The spectrum is that of independent particles, without local fields or spin–orbit coupling. The free electrons' damping isn't calculated, but taken as 0.1 eV. The transitions between bands are smeared by 0.1 eV, and their lifetimes, which would smooth peaks and dips, are left out.", "A reflectance is a flat surface's at normal incidence, and the colour is that of its mirror reflection in daylight. They and ε are means over polarisations. The film is free-standing and has that mean ε, and the sunlight is AM1.5G. The sphere is far smaller than the wavelength, and a value for a range is a mean over photon energy.", "The lowest plasmon is taken as the first energy at which ε₁ rises through zero with an ε₂ under 2, or under 5 if that zero is sharp. The strongest peak of energy loss can lie far higher. Over 8 eV ε₁ often grazes zero, so the plasmon can be many eV wide, and another zero could have counted. Its energy hasn't been tested against measurement."], "caution": "The crystal's structure or ground state is in some doubt; see the notes after the results.", "structure": {"cell": {"a": 3.977, "c": 7.98}, "sites": [["Zr", "1a", 0, 0, 0], ["Pd", "1c", 0.5, 0.5, 0], ["Pd", "1d", 0.5, 0.5, 0.5], ["Pd", "4i", 0, 0.5, 0.2466], ["Ag", "1b", 0, 0, 0.5]], "relaxed_in": "r²SCAN", "starting_structure": "a calculated one from the Alexandria database"}, "values": {"unscreened_plasma_energy_of_free_electrons_eV": 4.67, "least_unscreened_plasma_energy_over_polarisations_eV": 3.92, "polarisation_of_plasmon_and_onset": "across c", "lowest_plasmon_eV": 8.77, "interband_onset_eV": null, "reflectance_percent": {"450 nm": 61, "550 nm": 66, "633 nm": 55, "650 nm": 53}, "permittivity_at_633_nm": {"ε1": 22, "ε2": 29}, "interband_ε2": {"0.5 eV": 44, "0.75 eV": 30, "1 eV": 20, "1.25 eV": 16, "1.5 eV": 16, "2 eV": 33, "3 eV": 16, "5 eV": 6.5}, "colour_CIELAB": {"L*": 84, "a*": -7, "b*": 2, "C*": 7}, "sunlight_absorbed_by_an_opaque_piece_percent": 41, "daylight_through_a_10_nm_film_percent": 11, "width_of_hyperbolic_range_eV": 0.0, "absorption_of_a_small_sphere_in_water_um2_per_um3": {"400 to 700 nm": 11, "700 to 1350 nm": 6.2}, "mean_interband_ε2_from_800_to_2500_nm": 23}, "ground_state": {"method": "r²SCAN", "program": "dft", "energy_above_hull_meV_per_atom": 17, "magnetic_order": "none"}, "notes_on_the_results": {"notes": ["The free electrons' plasma energy is 4.67 eV (5.0 across c and 3.9 along c). The plasmon is given for light polarised across c, where the crystal conducts best. That polarisation's ε₁ first rises through zero at 1.33 eV, but with an ε₂ of 15 that is too damped to count as a plasmon. The lowest zero that is sharp, or has little loss, is the plasmon at 8.77 eV.", "Up to 8 eV, the mean ε₂ of the transitions between bands has a local peak of 45 at 2.2 eV. For light polarised across c, the ε₂ of the transitions between bands is already over 1 at 0.3 eV, the lowest energy that is looked at, so no onset is given. A clear window, in which it stays under 1 just above the plasmon, is looked for only where the plasmon lies under 5 eV.", "At 633 nm, depending on the polarisation, it reflects 54% across c and 58% along c, a contrast of 4 points.", "Between 0.5 and 5 eV, a small sphere of it in water absorbs with its most prominent peak at 1.32 eV, where its cross-section for each volume is 7.8 μm² per μm³ and ε is −0.39 + 15i for the polarisation that absorbs most. By 5 eV that cross-section has risen further, to 82. The sphere's plasmon needs ε₁ near −3.5 and a small ε₂.", "From 1.14 eV to 1.33 eV, ε₁ is negative for one polarisation and positive for another. But to count as hyperbolic it has to be larger in size than ε₂ in both, and no such range is 0.05 eV wide. Within that stretch it comes nearest at 1.23 eV, where ε is −3.5 + 17i across c and 4.0 + 19i along c.", "The remaining notes are on the crystal's structure and ground state.", "Another structure of this formula, one built by analogy with a form of ZrPd₆Cu, in space group P4/mmm too but with its atoms arranged differently, lies 8 meV per atom below the crystal."]}, "run_times": {"this_property": ["r²SCAN single point with independent-particle optics (8 atoms, 486 k-points, 145 bands, k·p interpolation between the k-points): 1.7 min on 4 vCPUs (AMD EPYC)."]}}